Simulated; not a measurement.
{"formula": "SrPtAl", "space_group": "Pbcm", "property": "electric field gradients and quadrupole couplings", "method": {"name": "r²SCAN", "program": "dft", "known_error": "These runs use's own PAW data, which differ from the ground state's."}, "notes": ["The gradients are for atoms at rest. Vzz is the tensor's principal value of largest size. A coupling is the size of eQVzz/h, for the isotope's tabulated quadrupole moment Q (Stone, IAEA, INDC(NDS)-0833, 2021).", "Spin–orbit coupling is left out, which can move the gradients at and beside Pt. In our tests it moved some heavy elements' by next to nothing, and Bi's in Bi₂Se₃ by over half.", "We haven't compared a gradient at Pt with measurement, so the known error doesn't cover it."], "caution": "Some of these results are doubtful; see the notes after them.", "structure": {"cell": {"a": 6.211, "b": 7.576, "c": 5.841}, "sites": [["Sr", "4d", 0.1383, 0.0888, 0.25], ["Pt", "4d", 0.3603, 0.4791, 0.25], ["Al", "4c", 0.5744, 0.25, 0]], "relaxed_in": "r²SCAN", "starting_structure": "a calculated one, made by putting other elements into a structure from the Materials Project or the Crystallography Open Database and relaxing it with the learned potential PET-OMat"}, "values": {"sites": {"Sr": {"Vzz_1e21_V_per_m2": -6.63, "asymmetry": 0.59, "isotope": "87Sr", "quadrupole_coupling_size_MHz": 48.9, "highest_NQR_line_MHz": 7.92}, "Pt": {"Vzz_1e21_V_per_m2": 20.8, "asymmetry": 0.42, "Vzz_axis": "at 67° to its shortest bond (to Al)"}, "Al": {"Vzz_1e21_V_per_m2": -2.15, "asymmetry": 0.34, "isotope": "27Al", "quadrupole_coupling_size_MHz": 7.62, "highest_NQR_line_MHz": 2.24}}}, "ground_state": {"method": "r²SCAN", "program": "dft", "energy_above_hull_meV_per_atom": 16, "magnetic_order": "none"}, "notes_on_the_results": {"notes": ["By Löwdin's projections in the DFT code, Pt's d orbitals hold 9.09 electrons, and dxy + dx²−y² − (dxz + dyz)/2 − dz² is −0.12, with z along the axis of Vzz. These counts move charge from anions to cations, so they compare only between sites with like neighbours, and to about 0.03 electron. A positive imbalance makes Vzz more positive, but uneven p orbitals, which aren't counted, often outweigh it.", "The gradient at Pt is what is left of large parts that cancel.", "At Sr and Al, a coarser mesh of k-points may change the gradient by up to a quarter, or by 0.04 × 10²¹ V/m² where it is small.", "The remaining notes are on the crystal's structure and ground state.", "The crystal lies 16 meV per atom above another structure of this formula, one from Alexandria in space group P4/nmm."]}, "run_times": {"this_property": ["r²SCAN single point with electric field gradients (12 atoms, 672 k-points): 86 s on 4 vCPUs (Intel Xeon).", "r²SCAN single point with electric field gradients on a coarser k-mesh as a check (12 atoms, 336 k-points): 24 s on 4 vCPUs (Intel Xeon).", "r²SCAN single point (12 atoms, 336 k-points): 13 s on 16 vCPUs (AMD EPYC).", "Together these used 11 vCPU-minutes."]}}